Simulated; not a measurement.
{"formula": "CaAl2O4", "space_group": "P2_1/c", "property": "Seebeck coefficient against doping and temperature", "of": {"carriers": "electrons"}, "method": {"name": "Boltzmann equation at a constant relaxation time, on r²SCAN's bands with spin–orbit coupling", "program": "The DFT code and BoltzTraP2 26.3.1", "known_error": "In our only tests with gaps over 1 eV in r²SCAN, on three oxides and TiCoSb, whose gaps reach 2.2 eV, it fell short of all 14 measured coefficients, typically by a third. Our checks add no k-points between the lines that a note describes, so a value can occasionally be off by several times what they show, above all where many bands cross near an edge, as in a supercell."}, "notes": ["Each mass is that of one parabolic band with as many electrons and the same conductivity or Seebeck coefficient.", "The values without an axis are for grains of all orientations side by side. In so low a symmetry the axes are the conductivity's principal ones, which are found anew at each doping and temperature.", "While one sign of carrier conducts, the coefficient depends on how the relaxation time changes with energy, and not on its length. The second set of values has scattering in proportion to the density of states, which in doped crystals missed measurements by more, nearly always falling short, and sometimes had the wrong sign.", "The highest power factor is sought among the dopings of 10¹⁷ to 10²¹ per cm³ that give the coefficient the carriers' own sign, and leave the Fermi level within 0.5 eV of the gap.", "Doping only moves the Fermi level in the static crystal's bands, which is crude at 10²¹ per cm³. Phonon drag and polarons are left out, and whether the crystal can be so doped or so heated isn't calculated.", "The remaining notes are on the crystal's structure and ground state.", "The measured crystal that matches it was made under high pressure, and may be only metastable at normal pressure.", "A real form can lie above another if it is made at high pressure or temperature. DFT can also misrank two forms, as r²SCAN puts rutile above anatase, and hcp Co above bcc.", "The gap in r²SCAN is typically 20 to 30% too narrow, by our tests."], "caution": "Some of these results are doubtful; see the notes after them.", "structure": {"cell": {"a": 7.937, "b": 8.604, "c": 10.274, "beta": 94.99}, "sites": [["Ca", "4e", 0.0008, 0.2141, 0.128], ["Ca", "4e", 0.4653, 0.2413, 0.1461], ["Al", "4e", 0.1787, 0.5559, 0.1388], ["Al", "4e", 0.2255, 0.0591, 0.3682], ["Al", "4e", 0.2934, 0.6081, 0.6162], ["Al", "4e", 0.304, 0.0976, 0.8901], ["O", "4e", 0.0212, 0.5156, 0.8301], ["O", "4e", 0.151, 0.7424, 0.0726], ["O", "4e", 0.2147, 0.0654, 0.0393], ["O", "4e", 0.23, 0.2442, 0.2921], ["O", "4e", 0.2712, 0.0777, 0.5376], ["O", "4e", 0.2844, 0.5752, 0.2974], ["O", "4e", 0.3495, 0.5665, 0.7824], ["O", "4e", 0.4886, 0.6578, 0.5612]], "relaxed_in": "r²SCAN", "starting_structure": "a measured one from the Crystallography Open Database"}, "values": {"net_doping_per_cm3": [1e+18, 1e+19, 1e+20, 1e+21], "seebeck_coefficient_microvolt_per_K": {"300 K": [-386, -197, -60, null], "600 K": [-476, -281, -112, null], "900 K": [-530, -333, -152, null]}, "seebeck_coefficient_with_scattering_by_density_of_states_microvolt_per_K": {"300 K": [-341, -157, -38, null], "600 K": [-429, -236, -77, null], "900 K": [-481, -285, -111, null]}, "seebeck_coefficient_by_axis_microvolt_per_K": {"best conducting": {"300 K": [-386, -197, -60, null], "600 K": [-476, -281, -112, null], "900 K": [-530, -333, -152, null]}, "second": {"300 K": [-386, -197, -60, null], "600 K": [-476, -281, -112, null], "900 K": [-530, -334, -154, null]}, "third": {"300 K": [-386, -197, -60, null], "600 K": [-476, -281, -111, null], "900 K": [-529, -332, -151, null]}}, "conductivity_over_relaxation_time_1e18_per_ohm_m_s": {"300 K": [0.064, 0.64, 6.1, null], "600 K": [0.062, 0.62, 6.0, null], "900 K": [0.061, 0.61, 5.9, null]}, "conductivity_over_relaxation_time_by_axis_1e18_per_ohm_m_s": {"best conducting": {"300 K": [0.066, 0.65, 6.3, null], "600 K": [0.064, 0.64, 6.2, null], "900 K": [0.063, 0.62, 6.1, null]}, "second": {"300 K": [0.065, 0.65, 6.2, null], "600 K": [0.063, 0.63, 6.1, null], "900 K": [0.062, 0.62, 6.0, null]}, "third": {"300 K": [0.061, 0.61, 5.8, null], "600 K": [0.06, 0.6, 5.7, null], "900 K": [0.058, 0.58, 5.6, null]}}, "fermi_level_above_the_conduction_band_bottom_eV": {"300 K": [-0.05, 0.02, 0.17, null], "600 K": [-0.16, -0.03, 0.16, null], "900 K": [-0.28, -0.1, 0.14, null]}, "conductivity_mass_in_electron_masses": {"300 K": [0.44, 0.44, 0.46, null], "600 K": [0.45, 0.45, 0.47, null], "900 K": [0.46, 0.46, 0.48, null]}, "seebeck_mass_in_electron_masses": {"300 K": [0.43, 0.43, 0.44, null], "600 K": [0.44, 0.44, 0.44, null], "900 K": [0.44, 0.44, 0.45, null]}, "highest_power_factor_over_relaxation_time_1e10_W_per_m_K2_s": {"300 K": 2.7, "600 K": 7.6, "900 K": 14}, "doping_at_that_power_factor_per_cm3": {"300 K": 3e+19, "600 K": 7e+19, "900 K": 1e+20}, "seebeck_coefficient_at_that_power_factor_microvolt_per_K": {"300 K": -132, "600 K": -133, "900 K": -132}, "gap_of_these_bands_eV": 5.25}, "ground_state": {"method": "r²SCAN", "program": "dft", "energy_above_hull_meV_per_atom": 10, "magnetic_order": "none"}, "notes_on_the_results": {"notes": ["The bands have a gap of 5.25 eV, against a gap of 5.25 eV without spin–orbit coupling.", "Within 0.3 eV of their bottom, the conduction bands have minima at Γ (one valley).", "The sums count the calculated bands' states within 1.2 eV of the band edges, with BoltzTraP2's limit on the Fermi function's argument (fd._FD_XMAX) set to 60. For the second set, our script finds the mean squared velocity at each energy in bins of 0.005 meV, on up to eight randomly shifted k-meshes.", "BoltzTraP2 interpolated the bands from 561 k-points that symmetry leaves distinct, and misses further points near the edges by about 1 meV. The crystal's lattice planes lie up to 10.2 Å apart, so each k-point near a band edge was put on a line of 16 across the zone, at right angles to those planes. As a check, the sums were repeated with lines of half as many, and with a Fourier series that is smoother from one line to the next, each time with other random shifts. That changes the given tables of Seebeck coefficients and conductivities by 2% or less, with a coefficient's size taken as at least 86 μV/K and at most 500.", "A null Seebeck coefficient at one doping is where the Fermi level would lie over 0.5 eV beyond the gap, which wasn't calculated.", "The remaining notes are on the crystal's structure and ground state.", "The crystal lies 10 meV per atom above another structure of this formula, one from the Materials Project in space group P2_1/m."]}, "run_times": {"this_property": ["r²SCAN+SOC single point with band energies, 3 runs (56 atoms, 18 k-points): from 68 s (bands at 22 k-points) to 2.9 min (bands at 83 k-points) on 16 vCPUs (AMD EPYC), summing to 5.6 min.", "r²SCAN+SOC single point with band energies, 4 runs (56 atoms, 18 k-points, bands at 114 k-points): 4.9 to 11 min each on 16 vCPUs (Intel Xeon), summing to 32 min.", "BoltzTraP2, band interpolation and Boltzmann transport, 3 runs (56 atoms, 37 bands): from 39 s (282 irreducible k-points) to 66 s (561 irreducible k-points) on 4 vCPUs (AMD EPYC), summing to 2.4 min.", "BoltzTraP2, band interpolation and search for valleys (56 atoms, 37 bands, 111 irreducible k-points): 3 s on 4 vCPUs (AMD EPYC).", "Together these used 10 vCPU-hours."]}}